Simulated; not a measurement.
{"formula": "CaMgAg6", "space_group": "Pmm2", "property": "optical response and colour of a metal", "method": {"name": "r²SCAN", "program": "dft", "known_error": "In our tests on 21 metals, its reflectance near 633 nm missed the measured one by 4 percentage points in the median, but by 19 to 28 in copper, TiN and AuAl₂, and in an earlier test by 38 in VN."}, "notes": ["The spectrum is that of independent particles, without local fields or spin–orbit coupling. The free electrons' damping isn't calculated, but taken as 0.1 eV. The transitions between bands are smeared by 0.1 eV, and their lifetimes, which would smooth peaks and dips, are left out.", "A reflectance is a flat surface's at normal incidence, and the colour is that of its mirror reflection in daylight. They and ε are means over polarisations. The film is free-standing and has that mean ε, and the sunlight is AM1.5G. The sphere is far smaller than the wavelength, and a value for a range is a mean over photon energy.", "r²SCAN puts the filled d bands of Ag too high, so any transitions from them begin too low, in a true metal by some tenths of an eV.", "The lowest plasmon is taken as the first energy at which ε₁ rises through zero with an ε₂ under 2, or under 5 if that zero is sharp. The strongest peak of energy loss can lie far higher. Over 8 eV ε₁ often grazes zero, so the plasmon can be many eV wide, and another zero could have counted. Its energy hasn't been tested against measurement."], "values": {"unscreened_plasma_energy_of_free_electrons_eV": 6.25, "least_unscreened_plasma_energy_over_polarisations_eV": 5.58, "polarisation_of_plasmon_and_onset": "along a", "lowest_plasmon_eV": 8.88, "interband_onset_eV": null, "reflectance_percent": {"450 nm": 74, "550 nm": 84, "633 nm": 86, "650 nm": 87}, "permittivity_at_633_nm": {"ε1": -18, "ε2": 6.3}, "interband_ε2": {"0.5 eV": 113, "0.75 eV": 72, "1 eV": 45, "1.25 eV": 22, "1.5 eV": 12, "2 eV": 5.6, "3 eV": 2.7, "5 eV": 4.1}, "plasmonic_quality_−ε1/ε2_at_633_nm": 2.8, "colour_CIELAB": {"L*": 93, "a*": -1, "b*": 7, "C*": 7}, "sunlight_absorbed_by_an_opaque_piece_percent": 16, "daylight_through_a_10_nm_film_percent": 44, "width_of_hyperbolic_range_eV": 0.0, "absorption_of_a_small_sphere_in_water_um2_per_um3": {"400 to 700 nm": 33, "700 to 1350 nm": 1.7}, "mean_interband_ε2_from_800_to_2500_nm": 49}, "structure": {"cell": {"a": 4.84, "b": 6.031, "c": 5.183}, "sites": [["Ca", "1a", 0, 0, 0], ["Mg", "1d", 0.5, 0.5, 0.3154], ["Ag", "1b", 0, 0.5, 0.9939], ["Ag", "1c", 0.5, 0, 0.3705], ["Ag", "2g", 0, 0.265, 0.4957], ["Ag", "2h", 0.5, 0.2658, 0.8231]], "relaxed_in": "r²SCAN", "starting_structure": "a calculated one from the Alexandria database"}, "ground_state": {"method": "r²SCAN", "program": "dft", "energy_above_hull_meV_per_atom": 39, "magnetic_order": "none"}, "notes_on_the_results": {"notes": ["The free electrons' plasma energy is 6.25 eV (6.9 along a, 5.6 along b and 6.2 along c). The plasmon is given for light polarised along a, where the crystal conducts best. That polarisation's ε₁ first rises through zero at 4.07 eV, but with an ε₂ of 3.7 that is too damped to count as a plasmon. With such a loss a zero counts only if its width is under a fifth of its energy, and this one's width is 2.82 eV. The lowest zero that is sharp, or has little loss, is the plasmon at 8.88 eV. By axis, the lowest plasmons are: none under 8 eV (a zero at 4.07 eV is too damped) along a, none under 8 eV (a zero at 6.84 eV is too damped) along b and 7.29 eV (a zero at 3.97 eV is too damped) along c.", "Up to 8 eV, the mean ε₂ of the transitions between bands has a local peak of 4.3 at 4.7 eV. For light polarised along a, the ε₂ of the transitions between bands is already over 1 at 0.3 eV, the lowest energy that is looked at, so no onset is given. A clear window, in which it stays under 1 just above the plasmon, is looked for only where the plasmon lies under 5 eV.", "At 633 nm, depending on the polarisation, it reflects 88% along a, 87% along b and 84% along c, a contrast of 5 points by the unrounded values.", "Between 0.5 and 5 eV, a small sphere of it in water absorbs with its most prominent peak at 3.42 eV, where its cross-section for each volume is 117 μm² per μm³ and ε is −2.7 + 2.2i for the polarisation that absorbs most. The sphere's plasmon needs ε₁ near −3.5 and a small ε₂.", "From 3.98 eV to 4.61 eV, ε₁ is negative for one polarisation and positive for another, and that is the widest of several such stretches. But to count as hyperbolic it has to be larger in size than ε₂ in both, and no such range is 0.05 eV wide. Within that stretch it comes nearest at 4.20 eV, where ε is 0.21 + 4.0i along a, −0.86 + 3.2i along b and 0.36 + 3.9i along c."]}, "run_times": {"this_property": ["r²SCAN single point with independent-particle optics (8 atoms, 420 k-points, 210-point k-mesh for the optics, 120 bands, k·p interpolation between the k-points): 1.8 min on 4 vCPUs (AMD EPYC)."]}}